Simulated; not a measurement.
{"film": "amorphous In–Zn oxide (In:Zn = 1:1)", "defect": "one added H", "method": "Plane-wave PAW DFT in VASP 6.6.1, with the potentials In_d, Ga_d_GW, Zn, O and H, at 450 eV, in a periodic amorphous cell of about 72 metal atoms, made self-consistent at the one k-point (¼, ¼, ¼). Each run begins with a rough one in PBEsol, which in a charged cell gives a BRMIX warning, as it starts from neutral atoms. Every run is a single point at a structure that r²SCAN relaxed in our DFT code, in a cell that a learned potential had quenched. A defect's structure is a minimum from a search about one site. It needn't be the lowest there, nor its charge the stable one. The cell has one defect for about 100 O, and a uniform background cancels any charge. Its O are matched to the perfect film's by the least movement, which also names any vacant site, and a distance from the defect is from the nearest of that site and its H. r²SCAN and LAK are meta-GGAs, and HSE06 is a screened hybrid. A shift is a core electron's binding energy, as XPS sees it, less its element's mean in the perfect cell. An initial-state shift has no hole, and is that of the depth of r²SCAN's 1s level, for the metals too. A shift with the hole comes from the cost in total energy of taking an electron from one atom's O 1s, In 3d, Ga 2p or Zn 2p shell and out of the cell, while the valence electrons relax, without spin, and the atoms and the other core electrons are held. That cost less the 1s level's depth is set against its mean over eight O, or two atoms of that metal, drawn at random from the perfect cell, and the difference is added to the initial-state shift. A defect's cell is aligned with the perfect one on the levels of the half of the atoms that lie furthest from the defect. The atoms described are any hydroxyl's O, the nearest metal to any H on metal and, where electrons are trapped, the nearby metal or pair of metals whose spheres gain most s electrons in r²SCAN. Beside an H, those must also match the metals that hold the electrons in our DFT code. If that leaves no O or no metal, the most changed one is added, which is that within 4 Å whose 1s level the defect moves most, up or down. In, Ga and Zn count as bonded to O within 2.65, 2.35 and 2.5 Å, and to H within 2.45, 2.2 and 2.25, and H to O within 1.3.", "film's_making": "The film is modelled by 7 cubic, periodic and stoichiometric cells of 162 atoms, with no surface and no hydrogen of their own. A learned potential cooled each from a melt, at 10 K/ps from 1,900 to 700 K, at no pressure. 5 more of this film's cells were dropped for beginning to crystallise. r²SCAN relaxed the cells to zero pressure, though a cube keeps a shear stress of about 1 GPa, and aged them: it put a vacancy (neutral, and +2) or a proton at each O, or a hydride beside each metal atom, relaxed, undid that and relaxed again, and kept any form that was over 0.04 eV lower with no O–O or metal–metal bond. A wider search can still find lower ones. A sputtered or ALD film isn't made so, and its structure may differ.", "known_errors": "An initial-state shift can have the wrong sign beside a defect: in our first 450 or so defects, r²SCAN's hole added 0.4 to 1.0 eV at a hydroxyl, and took 0.3 to 1.0 eV from a metal with trapped electrons, 0.2 ± 0.1 from a hydride's metal and 0.1 ± 0.2 from an O beside a vacancy. Beside a charged defect that was alone, with no free carriers, the shifts would be roughly 0.2 eV higher for each positive charge and lower for each negative one, which can be 100% of them, and that isn't added. The few drawn atoms leave the zero of the shifts with a hole unsure by about 0.04 eV, or 8% of a shift of 0.5 eV. In five defects' cells, a cutoff of 600 eV or four k-points moved r²SCAN's shifts by at most 0.01 eV, or 2% of their mean size. Between gases, such shifts were within about 5% of those of PySCF with all electrons, though each metal had only two or three gases. No larger cell was tried, and no second code has repeated a film.", "lab_check": "Against hydroxyls' measured O 1s shifts in eight crystalline hydroxides and oxyhydroxides, r²SCAN's were 14% (0.16 eV) off on average, mostly too small, which passes our bar of 25%. LAK's and HSE06's were 12% off. In amorphous InGaZnO₄, ZnGa₂O₄ and ZnAl₂O₄, seven separations of O 1s from a metal's line, less the same in that metal's own oxide, were 92% (0.23 eV) off in r²SCAN, which misses that bar, though the sources themselves scatter by 0.1 to 0.3 eV. The shifts of metal–metal bonds in GaSe and InSe had the right sign and were 33% too small, but are too few for a test. No shift at a vacancy or a hydride was checked.", "series": "XPS shifts: added H atoms in amorphous In–Zn oxide (In:Zn = 1:1)", "cell": {"name": "cell 7, site 131", "atoms_with_no_defect": "In36 Zn36 O90", "side_Å": 12.81, "film's_density_g/cm³": 6.32}, "charge": "+1", "hydrogen_is": "a hydroxyl", "atoms_within_4_Å_of_the_defect_or_described_below,_by_their_numbers_in_this_cell,_xyz_in_Å": "H 162: 0.00 0.00 0.00; O 117: -0.43 -0.78 -0.41; O 158: 0.79 1.83 0.48; O 139: -0.58 -0.21 2.32; In 18: -0.41 -2.13 1.40; In 10: -2.22 0.12 -1.49; In 5: 2.25 1.16 -0.98; In 6: -1.32 2.43 0.64; In 25: 0.75 -1.56 -2.31; O 121: -1.53 2.13 -1.39; O 131: 1.02 1.05 -2.67; O 126: 2.52 -1.01 -1.38; In 4: 0.80 1.38 2.64; O 90: -3.05 1.15 0.64; O 113: -1.19 -1.00 -3.02; Zn 41: -2.62 0.12 2.24; O 82: 1.48 -3.08 1.20; Zn 40: -0.10 2.63 -2.62; Zn 53: 2.83 -2.59 -0.18; O 106: -1.72 -3.44 0.33; O 89: -0.96 2.71 2.67; O 149: 2.43 -0.13 3.12", "atoms": [{"line": "O 1s of atom 117", "is": "a hydroxyl's O", "neighbours_(and_how_many_O_each_metal_has)": "In at 2.26 Å (5 O), In at 2.27 Å (6 O), In at 2.37 Å (6 O); H at 0.978 Å", "from_the_defect_Å": 0.98, "in_the_perfect_film": "In at 2.12 Å (5 O), In at 2.14 Å (6 O), In at 2.16 Å (5 O)", "moved_from_there_Å": 0.17, "initial-state_shift_in_r²SCAN_eV": 1.33, "of_which_the_change_from_the_perfect_film_eV": 1.57, "shift_with_the_hole_eV": {"r²SCAN": 1.98, "LAK": 2.19, "HSE06": 2.01}}, {"line": "In 3d of atom 10", "is": "the most changed metal within 4 Å", "neighbours": "O at 2.13, 2.14, 2.15, 2.15, 2.27 and 2.51 Å; nearest metal In at 3.24 Å", "from_the_defect_Å": 2.68, "in_the_perfect_film": "O at 2.14, 2.16, 2.17, 2.18, 2.18 and 2.53 Å; nearest metal In at 3.23 Å", "moved_from_there_Å": 0.11, "initial-state_shift_in_r²SCAN_eV": 0.42, "of_which_the_change_from_the_perfect_film_eV": 0.29, "shift_with_the_hole_eV": {"r²SCAN": 0.45, "LAK": 0.49, "HSE06": 0.5}}], "other_atoms_within_4_Å": {"columns": "the atom (and its neighbours), its distance from the defect in Å, its initial-state shift in r²SCAN, and the change in that from the perfect film, in eV", "rows": ["O 158 (In3Zn) 2.05 0.46 0.13", "O 139 (In3Zn) 2.40 -0.10 0.14", "In 18 (5 O) 2.58 0.12 0.27", "In 5 (6 O) 2.71 0.04 -0.07", "In 6 (5 O) 2.84 0.12 0.12", "In 25 (6 O, was 5 O) 2.89 0.09 0.23", "O 121 (In3Zn) 2.97 0.36 0.11", "O 131 (In3Zn) 3.04 0.13 -0.03", "O 126 (In2Zn2) 3.05 0.26 0.06", "In 4 (6 O) 3.09 -0.20 0.03", "O 90 (In3Zn) 3.32 0.56 0.09", "O 113 (In4) 3.40 0.45 0.20", "Zn 41 (4 O) 3.45 0.05 0.05", "O 82 (In3Zn) 3.62 0.16 0.09", "Zn 40 (4 O) 3.71 0.27 0.07", "Zn 53 (4 O) 3.84 -0.23 0.00", "O 106 (In2Zn2) 3.86 0.30 0.17", "O 89 (In3Zn) 3.93 0.17 0.10", "O 149 (In3Zn) 3.96 0.20 0.03"]}, "initial-state_shifts_in_r²SCAN_of_the_cell's_89_O_other_than_a_hydroxyl's": {"mean_change_from_the_perfect_film_of_the_11_within_4_Å_eV": 0.1, "greatest_eV": {"here": 0.82, "at_the_same_sites_in_the_perfect_film": 0.75}, "number_over_+0.8_eV": {"here": 1, "at_the_same_sites_in_the_perfect_film": 0}}, "rough_addition_to_the_shifts_beside_the_defect_if_it_were_alone,_with_no_background_or_free_carriers,_as_a_point_charge_in_the_film's_calculated_static_permittivity_eV": 0.18, "mean_seconds_for_one_hole_on_16_vCPUs,_with_the_last_two_starting_from_r²SCAN's_orbitals": {"the start in PBEsol": 216, "r²SCAN": 464, "LAK": 558, "HSE06": 2114}, "run_times": ["r²SCAN ground state, with core levels and field gradients, in VASP, 2 runs (162 to 163 atoms): 746 to 870 s each on 16 vCPUs (AMD EPYC, Intel Xeon).", "single points with a core hole in r²SCAN, then LAK, then HSE06, in VASP, 2 runs (163 atoms): 2,860 to 3,848 s each on 16 vCPUs (AMD EPYC, Intel Xeon).", "LAK ground state, with core levels and field gradients, in VASP (163 atoms): 720 s on 16 vCPUs (AMD EPYC).", "HSE06 ground state, with core levels and field gradients, in VASP (163 atoms): 2,029 s on 16 vCPUs (Intel Xeon)."]}